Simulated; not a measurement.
{"formula": "MgTa2O6", "space_group": "Pbcn", "property": "electric field gradients and quadrupole couplings", "method": {"name": "r²SCAN", "program": "dft", "known_error": "In our tests on 74 crystals, 83 quadrupole couplings of various elements lay typically 10% from the measured ones, and within 25% four times in five, though small ones can be far off."}, "notes": ["The gradients are for atoms at rest. Vzz is the tensor's principal value of largest size. A coupling is the size of eQVzz/h, for the isotope's tabulated quadrupole moment Q (Stone, IAEA, INDC(NDS)-0833, 2021). A site's number counts its element's sites in the structure's order.", "Spin–orbit coupling is left out, which can move the gradients at and beside Ta. In our tests it moved some heavy elements' by next to nothing, and Bi's in Bi₂Se₃ by over half.", "The remaining notes are on the crystal's structure and ground state.", "In a wide-gap oxide of Ti, V, Nb, Ta, Mo or W, the gap in r²SCAN is typically 0 to 15% below the measured edge of absorption, by our tests."], "values": {"sites": {"Mg": {"Vzz_1e21_V_per_m2": -0.47, "asymmetry": 0.67, "Vzz_axis": "towards a neighbouring O", "isotope": "25Mg", "quadrupole_coupling_size_MHz": 2.25, "highest_NQR_line_MHz": 0.629}, "Ta": {"Vzz_1e21_V_per_m2": 15.6, "asymmetry": 0.5, "isotope": "181Ta", "quadrupole_coupling_size_MHz": 1193, "highest_NQR_line_MHz": 249}, "O1": {"Vzz_1e21_V_per_m2": 0.93, "asymmetry": 0.44, "isotope": "17O", "quadrupole_coupling_size_MHz": 0.573, "highest_NQR_line_MHz": 0.166}, "O2": {"Vzz_1e21_V_per_m2": -2.56, "asymmetry": 0.35, "isotope": "17O", "quadrupole_coupling_size_MHz": 1.59, "highest_NQR_line_MHz": 0.464}, "O3": {"Vzz_1e21_V_per_m2": -3.74, "asymmetry": 0.56, "isotope": "17O", "quadrupole_coupling_size_MHz": 2.32, "highest_NQR_line_MHz": 0.658}}}, "structure": {"cell": {"a": 14.19, "b": 5.713, "c": 5.038}, "sites": [["Mg", "4c", 0, 0.1606, 0.25], ["Ta", "8d", 0.1598, 0.3215, 0.7424], ["O", "8d", 0.0793, 0.1155, 0.5902], ["O", "8d", 0.0962, 0.3952, 0.0712], ["O", "8d", 0.2442, 0.3745, 0.4176]], "relaxed_in": "r²SCAN", "starting_structure": "a guess, made by putting other elements into another crystal's structure, and relaxing or resizing it with learned potentials"}, "ground_state": {"method": "r²SCAN", "program": "dft", "energy_above_hull_meV_per_atom": 0, "magnetic_order": "none"}, "run_times": {"this_property": ["r²SCAN single point with electric field gradients (36 atoms, 100 k-points): 17 s on 16 vCPUs (AMD EPYC)."]}}